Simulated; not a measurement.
{"material": "Cr(110) on TiO₂(110) (rutile structure)", "family": "metal films on oxides and halides", "design": {"metal": "Cr(110)", "substrate": "TiO2(110)"}, "interface": "Cr(110) on TiO₂(110) (rutile structure)", "metal_structure": "bcc", "model": "A clean film on a clean face, at 0 K. It is strained to a common cell with at least six of its atoms to a layer, and never to a smaller one or a multiple of that, even where the two lattices match, so it usually meets the face at many different sites. The work of adhesion is the work to part them, or twice the metal's surface energy if that is less. The contact angle follows from it by the Young–Dupré equation.", "method": "r²SCAN+rVV10 with PAW, in our DFT code. The film was then moved to slabs of six and of seven layers, relaxed beforehand in the face's smallest cell. The work to part is the mean on those two, and the DFT structure and the distances are on seven layers. The ceramic's surface energy is the mean for slabs of six and of seven layers, which give 0.87 and 0.96 J/m², by r²SCAN+rVV10 in our DFT code, with its own PAW datasets and a smooth cutoff centred on 540 eV. Those two had every atom free, 0.05 eV of smearing and a dipole correction. Each material's crystal, the ceramic's surface energy, the metal's and an insulator's band edges were calculated once beforehand, and aren't among this design's timed runs. The crystals and edges are from our DFT code, and a surface energy whose method isn't given above is from our DFT code.", "check_against_measurements": {"summary": "The work of adhesion was compared with published wetting, mostly read at second hand (Harding 1970, Ogino 1973, Li 1992, Gladkikh 2015, and others). Nearly all is of liquid drops, whose works were divided by 0.78, the median ratio of the liquids' measured tensions to the calculated surface energies. On 46 pairs, changes were 0.73 J/m² off, against 0.84 for predicting none, but changes of substrate alone were no better than predicting none, and Fe, Co and Ni on silica came out about 1 J/m² too low. So the least change is supported only for a change of metal. A single contact angle, fitted to all pairs, does better, at 0.60. Pairs that reacted in the laboratory were left out, though some are allowed here, such as Ti on MgO. The angle was not scored, and the height and the barrier are unchecked. Three pairs that were found later, on Y₂O₃ and BaTiO₃, were missed by 0.4 to 0.6 J/m², and leave those figures nearly as they are. Only 16 of the listed crystals were compared, so the rest are unchecked, as are films of Sb, Bi and compounds.", "properties": {"work of adhesion": {"bar": "missed, with an error in a change of 0.73 J/m² where at most 0.45 was allowed, and 73% of signs right where 80% were needed", "least_change_taken_as_resolved": "0.8 J/m²"}}, "failed": {"a work of adhesion's change between two substrates": "an error in a change of 0.68 J/m², against a bar of 0.45 and 0.60 for predicting no change"}}, "warnings": ["This method makes chromium far too magnetic, with 2.4 to 2.8 μB inside test films and a lattice constant of 2.945 Å in our DFT code, and 2.7 μB and 2.950 Å for the crystal in VASP, against a measured 0.62 μB and 2.884 Å (as quoted by Harris-Lee et al. 2021, arXiv:2103.02532). Held nonmagnetic, in cells of other strains, its surface energy was a quarter higher, and its work to part about 0.1 J/m² higher on three oxides and 1.0 higher on one nitride. So its values needn't be real chromium's.", "The pair was screened for reactions by a potential with no spin, which can miss this metal's.", "There is no Hubbard U, and no spin unless the metal is a magnet, so electrons that pass to the oxide's cations are poorly described."], "caution": "Some of these results are doubtful; see the notes after them.", "work_of_adhesion_J_per_m2": 1.9, "work_to_part_J_per_m2": 1.9, "work_to_part_before_sides_relax_J_per_m2": null, "work_to_part_by_PET_MAD_J_per_m2": null, "given_back_as_sides_relax_J_per_m2": null, "contact_angle_degrees": 113, "metal_surface_energy_J_per_m2": 3.13, "ceramic_surface_energy_mean_of_both_faces_J_per_m2": 0.91, "first_layer_above_highest_ceramic_atom_angstrom": 1.16, "first_layer_to_nearest_ceramic_atom": {"Cr–O": {"least_angstrom": 1.89, "mean_angstrom": 2.12, "film_atoms": 16, "film_atoms_near_the_least": 15, "near_means_within_angstrom": 0.35}, "Cr–Ti": {"least_angstrom": 2.54, "mean_angstrom": 2.99, "film_atoms": 16, "film_atoms_near_the_least": 5, "near_means_within_angstrom": 0.35}}, "in_the_top_angstrom_of_a_cell_of_the_bare_face": "1 O", "area_angstrom2": 95.7, "film_principal_strains": [0.039, -0.0617], "angle_as_laid_between_film_shortest_in_plane_bond_and_face_shortest_repeat_degrees": 18.7, "k_mesh": [4, 2, 1], "electron_barrier_with_HSE06_edges_eV": null, "ceramic_HSE06_gap_on_its_mesh_eV": 3.39, "barrier_range_over_the_middle_atoms_eV": null, "barrier_definition": "The bulk's HSE06 conduction edge, lined up on the electrostatic potential at the slab's middle atoms, less the slab's r²SCAN+rVV10 Fermi level. The range is the span of those atoms' line-ups. That span is between single sites of a thin, relaxed slab, and isn't the mean's error. In 173 test designs the innermost atoms alone moved the mean by at most about 0.25 eV.", "bulk_HSE06_and_r2SCAN_edges_seconds_on_16_CPUs": 7, "structure_relaxed_by_PET_MAD": {"cell_angstrom": [[-6.482, 2.952, 0.0], [-6.482, -11.807, 0.0], [0.0, 0.0, 27.37]], "elements": ["O", "O", "O", "O", "O", "Ti", "Ti", "Ti", "Ti", "Ti", "Ti", "Ti", "Ti", "Ti", "Ti", "O", "O", "O", "O", "O", "O", "O", "O", "O", "O", "O", "O", "O", "O", "O", "O", "O", "O", "O", "O", "Ti", "Ti", "Ti", "Ti", "Ti", "Ti", "Ti", "Ti", "Ti", "Ti", "O", "O", "O", "O", "O", "O", "O", "O", "O", "O", "O", "O", "O", "O", "O", "O", "O", "O", "O", "O", "Ti", "Ti", "Ti", "Ti", "Ti", "Ti", "Ti", "Ti", "Ti", "Ti", "O", "O", "O", "O", "O", "O", "O", "O", "O", "O", "O", "O", "O", "O", "O", "Cr", "Cr", "Cr", "Cr", "Cr", "Cr", "Cr", "Cr", "Cr", "Cr", "Cr", "Cr", "Cr", "Cr", "Cr", "Cr", "Cr", "Cr", "Cr", "Cr", "Cr", "Cr", "Cr", "Cr", "Cr", "Cr", "Cr", "Cr", "Cr", "Cr", "Cr", "Cr", "Cr", "Cr", "Cr", "Cr", "Cr", "Cr", "Cr", "Cr", "Cr", "Cr", "Cr", "Cr", "Cr", "Cr", "Cr", "Cr", "Cr", "Cr", "Cr", "Cr", "Cr", "Cr", "Cr", "Cr", "Cr", "Cr", "Cr", "Cr", "Cr", "Cr", "Cr", "Cr"], "positions_angstrom": [[-9.721, -8.846, 5.5], [-9.721, -5.894, 5.5], [-3.239, -5.894, 5.5], [-3.239, 0.01, 5.5], [-3.239, -2.942, 5.5], [-6.48, -8.854, 6.844], [-6.48, -5.902, 6.844], [-6.48, -2.95, 6.844], [-12.962, -8.854, 6.844], [-6.48, 0.002, 6.844], [-9.721, -7.364, 6.58], [-9.721, -4.412, 6.58], [-3.239, -4.412, 6.58], [-9.721, -10.316, 6.58], [-3.239, -1.46, 6.58], [-11.76, -7.372, 6.556], [-5.279, -7.372, 6.556], [-5.279, -4.42, 6.556], [-5.279, 1.484, 6.556], [-5.279, -1.468, 6.556], [-7.681, -7.371, 6.554], [-7.681, -4.42, 6.554], [-7.681, -1.468, 6.554], [-7.681, -10.323, 6.554], [-1.199, -1.468, 6.554], [-9.721, -8.854, 8.021], [-9.721, -5.902, 8.021], [-9.721, -2.95, 8.021], [-3.239, 0.001, 8.021], [-3.239, -2.95, 8.021], [-6.482, -8.854, 8.69], [-6.482, -5.902, 8.69], [-6.482, -2.95, 8.69], [-6.482, -11.806, 8.69], [-6.482, 0.002, 8.69], [-9.723, -8.856, 9.963], [-9.723, -5.904, 9.963], [-3.241, -5.904, 9.963], [-3.241, -0.0, 9.963], [-3.241, -2.952, 9.963], [-6.482, -7.38, 9.963], [-6.482, -4.428, 9.963], [-6.482, -1.476, 9.963], [-6.482, -10.331, 9.963], [-6.482, 1.476, 9.963], [-8.454, -7.38, 9.963], [-8.454, -4.428, 9.963], [-8.454, -1.476, 9.963], [-8.454, -10.331, 9.963], [-1.972, -1.476, 9.963], [-10.991, -7.38, 9.963], [-4.509, -7.38, 9.963], [-4.509, -4.428, 9.963], [-4.509, 1.476, 9.963], [-4.509, -1.476, 9.963], [-6.47, -8.845, 11.306], [-6.475, -5.939, 11.324], [-6.436, -2.973, 11.145], [-6.517, -11.77, 11.26], [-6.506, 0.034, 11.246], [-9.762, -8.773, 11.968], [-9.746, -5.922, 12.004], [-9.733, -3.057, 12.01], [-3.218, -0.121, 12.005], [-3.245, -2.876, 12.06], [-6.585, -8.841, 13.247], [-6.389, -5.882, 13.264], [-6.362, -2.913, 13.784], [-6.497, -11.746, 13.209], [-6.586, 0.046, 13.182], [-9.767, -7.372, 13.237], [-9.685, -4.489, 13.247], [-3.083, -4.412, 13.001], [-9.841, -10.391, 12.928], [-3.25, -1.472, 13.546], [-11.815, -7.332, 13.695], [-5.219, -7.425, 13.623], [-5.056, -4.476, 13.535], [-5.248, 1.53, 13.129], [-5.202, -1.214, 13.643], [-7.81, -7.375, 13.566], [-7.668, -4.518, 13.723], [-7.672, -1.59, 13.117], [-7.878, -10.263, 13.327], [-1.202, -1.335, 13.732], [-9.85, -8.866, 14.647], [-9.776, -5.966, 14.557], [-3.236, -6.0, 14.651], [-3.252, 0.312, 14.514], [-2.806, -3.168, 14.51], [-12.106, -4.586, 15.715], [-8.61, -2.524, 16.083], [-13.476, -9.744, 15.786], [-10.287, -7.258, 15.888], [-13.622, -1.952, 15.798], [-16.866, -11.731, 16.013], [-11.986, -12.393, 15.694], [-14.941, -7.246, 15.474], [-14.124, -4.62, 15.665], [-11.276, -2.104, 15.641], [-15.937, -9.426, 16.124], [-12.59, -7.278, 15.76], [-9.542, -4.707, 15.953], [-6.282, -2.692, 16.127], [-14.335, -12.015, 15.909], [-11.163, -9.651, 15.886], [-13.518, -5.911, 17.696], [-10.369, -3.628, 17.818], [-15.133, -10.681, 17.864], [-11.916, -8.466, 17.724], [-8.666, -6.25, 17.765], [-11.921, -1.152, 17.867], [-13.557, -13.117, 17.897], [-16.804, -7.982, 17.759], [-12.774, -3.422, 17.74], [-9.534, -1.256, 17.836], [-14.294, -8.234, 17.736], [-11.145, -6.004, 17.773], [-7.911, -3.824, 17.874], [-17.602, -10.412, 17.884], [-12.729, -10.827, 17.791], [-9.435, -8.617, 17.748], [-11.928, -4.744, 19.788], [-8.687, -2.53, 19.788], [-13.548, -9.541, 19.788], [-10.307, -7.327, 19.788], [-13.548, -2.162, 19.788], [-16.789, -11.755, 19.788], [-11.928, -12.124, 19.788], [-15.168, -6.958, 19.788], [-14.358, -4.56, 19.788], [-11.117, -2.346, 19.788], [-15.979, -9.356, 19.788], [-12.738, -7.143, 19.788], [-9.497, -4.929, 19.788], [-6.256, -2.715, 19.788], [-14.358, -11.939, 19.788], [-11.117, -9.726, 19.788], [-13.548, -5.851, 21.87], [-10.307, -3.637, 21.87], [-15.168, -10.648, 21.87], [-11.928, -8.434, 21.87], [-8.687, -6.22, 21.87], [-11.928, -1.054, 21.87], [-13.548, -13.231, 21.87], [-16.789, -8.065, 21.87], [-12.738, -3.453, 21.87], [-9.497, -1.239, 21.87], [-14.358, -8.25, 21.87], [-11.117, -6.036, 21.87], [-7.876, -3.822, 21.87], [-17.599, -10.464, 21.87], [-12.738, -10.832, 21.87], [-9.497, -8.619, 21.87]]}, "structure_relaxed_by_DFT": {"cell_angstrom": [[-6.482, 2.952, 0.0], [-6.482, -11.807, 0.0], [0.0, 0.0, 40.9]], "elements": ["O", "O", "O", "O", "O", "Ti", "Ti", "Ti", "Ti", "Ti", "Ti", "Ti", "Ti", "Ti", "Ti", "O", "O", "O", "O", "O", "O", "O", "O", "O", "O", "O", "O", "O", "O", "O", "O", "O", "O", "O", "O", "Ti", "Ti", "Ti", "Ti", "Ti", "Ti", "Ti", "Ti", "Ti", "Ti", "O", "O", "O", "O", "O", "O", "O", "O", "O", "O", "O", "O", "O", "O", "O", "O", "O", "O", "O", "O", "Ti", "Ti", "Ti", "Ti", "Ti", "Ti", "Ti", "Ti", "Ti", "Ti", "O", "O", "O", "O", "O", "O", "O", "O", "O", "O", "O", "O", "O", "O", "O", "O", "O", "O", "O", "O", "Ti", "Ti", "Ti", "Ti", "Ti", "Ti", "Ti", "Ti", "Ti", "Ti", "O", "O", "O", "O", "O", "O", "O", "O", "O", "O", "O", "O", "O", "O", "O", "O", "O", "O", "O", "O", "Ti", "Ti", "Ti", "Ti", "Ti", "Ti", "Ti", "Ti", "Ti", "Ti", "O", "O", "O", "O", "O", "O", "O", "O", "O", "O", "O", "O", "O", "O", "O", "O", "O", "O", "O", "O", "Ti", "Ti", "Ti", "Ti", "Ti", "Ti", "Ti", "Ti", "Ti", "Ti", "O", "O", "O", "O", "O", "O", "O", "O", "O", "O", "O", "O", "O", "O", "O", "O", "O", "O", "O", "O", "Ti", "Ti", "Ti", "Ti", "Ti", "Ti", "Ti", "Ti", "Ti", "Ti", "O", "O", "O", "O", "O", "O", "O", "O", "O", "O", "O", "O", "O", "O", "O", "Cr", "Cr", "Cr", "Cr", "Cr", "Cr", "Cr", "Cr", "Cr", "Cr", "Cr", "Cr", "Cr", "Cr", "Cr", "Cr", "Cr", "Cr", "Cr", "Cr", "Cr", "Cr", "Cr", "Cr", "Cr", "Cr", "Cr", "Cr", "Cr", "Cr", "Cr", "Cr", "Cr", "Cr", "Cr", "Cr", "Cr", "Cr", "Cr", "Cr", "Cr", "Cr", "Cr", "Cr", "Cr", "Cr", "Cr", "Cr", "Cr", "Cr", "Cr", "Cr", "Cr", "Cr", "Cr", "Cr", "Cr", "Cr", "Cr", "Cr", "Cr", "Cr", "Cr", "Cr"], "positions_angstrom": [[-9.716, -8.839, 5.505], [-9.716, -5.887, 5.506], [-9.716, -2.935, 5.507], [-3.235, 0.016, 5.506], [-9.716, 0.016, 5.507], [-6.476, -8.839, 7.016], [-6.476, -5.887, 7.019], [-6.476, -2.936, 7.021], [0.006, 0.016, 7.017], [-6.476, 0.015, 7.02], [-9.716, -7.363, 6.565], [-9.717, -4.411, 6.566], [-9.717, -1.46, 6.567], [-3.236, 1.492, 6.565], [-9.716, 1.492, 6.566], [-11.736, -7.364, 6.675], [-11.736, -4.411, 6.676], [-11.736, -1.46, 6.678], [-5.254, 1.492, 6.676], [-11.736, 1.492, 6.678], [-7.697, -7.363, 6.677], [-7.697, -4.411, 6.679], [-7.697, -1.46, 6.68], [-1.215, 1.492, 6.677], [-7.697, 1.492, 6.678], [-9.717, -8.84, 8.054], [-9.717, -5.888, 8.055], [-9.717, -2.936, 8.056], [-3.235, 0.016, 8.055], [-9.717, 0.016, 8.056], [-6.482, -8.832, 21.861], [-6.454, -5.872, 21.886], [-6.478, -2.934, 21.927], [0.02, 0.02, 21.859], [-6.467, -0.014, 21.886], [-9.711, -8.834, 22.989], [-9.702, -5.888, 23.008], [-9.707, -2.95, 23.016], [-3.22, -0.001, 23.019], [-9.702, 0.023, 23.031], [-6.465, -7.331, 23.025], [-6.456, -4.349, 23.221], [-6.458, -1.53, 23.26], [0.015, 1.487, 23.044], [-6.46, 1.444, 23.02], [-8.432, -7.363, 23.143], [-8.429, -4.43, 23.184], [-8.44, -1.465, 23.254], [-1.956, 1.506, 23.168], [-8.427, 1.488, 23.112], [-10.99, -7.358, 23.121], [-10.979, -4.417, 23.133], [-10.961, -1.48, 23.203], [-4.496, 1.491, 23.175], [-10.978, 1.5, 23.144], [-6.433, -8.829, 24.434], [-6.461, -5.919, 24.486], [-6.388, -2.971, 24.509], [-0.022, 0.042, 24.423], [-6.477, 0.063, 24.453], [-9.758, -8.764, 25.104], [-9.74, -5.911, 25.15], [-9.722, -3.058, 25.177], [-3.194, -0.084, 25.121], [-9.73, 0.139, 25.153], [-6.533, -8.771, 26.242], [-6.409, -5.967, 26.32], [-6.387, -2.898, 26.845], [-0.02, 0.058, 26.241], [-6.56, 0.118, 26.315], [-9.795, -7.357, 26.33], [-9.645, -4.456, 26.378], [-9.59, -1.394, 26.104], [-3.292, 1.434, 26.083], [-9.727, 1.517, 26.624], [-11.802, -7.332, 26.824], [-11.65, -4.488, 26.82], [-11.538, -1.551, 26.715], [-5.196, 1.589, 26.496], [-11.666, 1.729, 26.807], [-7.823, -7.385, 26.723], [-7.677, -4.533, 26.885], [-7.713, -1.561, 26.321], [-1.348, 1.593, 26.543], [-7.72, 1.676, 26.929], [-9.801, -8.824, 27.829], [-9.757, -6.008, 27.735], [-9.723, -3.146, 27.874], [-3.232, 0.322, 27.662], [-9.385, -0.202, 27.639], [-3.225, -8.835, 18.596], [-3.228, -5.887, 18.607], [-3.223, -2.937, 18.608], [3.256, 0.016, 18.592], [-3.226, 0.005, 18.599], [-6.469, -8.839, 19.818], [-6.468, -5.879, 19.883], [-6.468, -2.935, 19.922], [0.018, 0.015, 19.818], [-6.46, 0.004, 19.891], [-3.232, -7.366, 19.788], [-3.226, -4.409, 19.79], [-3.216, -1.462, 19.803], [3.258, 1.491, 19.775], [-3.226, 1.484, 19.776], [-5.195, -7.363, 19.89], [-5.196, -4.41, 19.902], [-5.195, -1.467, 19.904], [1.284, 1.494, 19.877], [-5.196, 1.49, 19.885], [-7.736, -7.361, 19.882], [-7.734, -4.411, 19.898], [-7.733, -1.464, 19.895], [-1.253, 1.492, 19.874], [-7.734, 1.489, 19.894], [-3.22, -8.841, 21.145], [-3.21, -5.887, 21.164], [-3.223, -2.949, 21.165], [3.255, 0.014, 21.137], [-3.221, 0.024, 21.147], [0.013, -8.835, 15.357], [0.013, -5.888, 15.364], [0.014, -2.941, 15.358], [6.494, 0.018, 15.347], [0.014, 0.013, 15.348], [-3.228, -8.838, 16.48], [-3.228, -5.887, 16.486], [-3.228, -2.936, 16.487], [3.254, 0.016, 16.481], [-3.227, 0.013, 16.483], [0.014, -7.356, 16.673], [0.013, -4.419, 16.678], [0.014, -1.476, 16.639], [6.494, 1.506, 16.638], [0.013, 1.492, 16.614], [-1.957, -7.363, 16.615], [-1.956, -4.413, 16.618], [-1.955, -1.461, 16.61], [4.526, 1.492, 16.608], [-1.955, 1.491, 16.608], [-4.5, -7.363, 16.611], [-4.498, -4.412, 16.618], [-4.498, -1.462, 16.617], [1.982, 1.492, 16.608], [-4.498, 1.491, 16.611], [0.016, -8.842, 17.915], [0.015, -5.889, 17.927], [0.016, -2.934, 17.916], [6.496, 0.016, 17.898], [0.014, 0.016, 17.899], [3.251, -8.839, 12.064], [3.251, -5.889, 12.064], [3.251, -2.938, 12.063], [9.733, 0.017, 12.062], [3.251, 0.015, 12.061], [0.01, -8.837, 13.447], [0.01, -5.887, 13.461], [0.01, -2.938, 13.449], [6.492, 0.018, 13.431], [0.01, 0.014, 13.433], [3.251, -7.365, 13.241], [3.251, -4.414, 13.239], [3.251, -1.462, 13.237], [9.733, 1.491, 13.237], [3.25, 1.49, 13.235], [1.273, -7.363, 13.355], [1.274, -4.413, 13.355], [1.274, -1.461, 13.351], [7.755, 1.493, 13.351], [1.274, 1.492, 13.349], [-1.253, -7.363, 13.356], [-1.253, -4.412, 13.357], [-1.253, -1.462, 13.354], [5.228, 1.493, 13.352], [-1.253, 1.491, 13.351], [3.251, -8.839, 14.617], [3.252, -5.888, 14.617], [3.252, -2.936, 14.614], [9.733, 0.016, 14.612], [3.252, 0.016, 14.612], [6.49, -8.839, 8.814], [6.49, -5.888, 8.813], [6.49, -2.936, 8.81], [12.972, 0.017, 8.812], [6.49, 0.016, 8.81], [3.248, -8.839, 9.876], [3.248, -5.888, 9.876], [3.248, -2.936, 9.875], [9.73, 0.016, 9.875], [3.248, 0.016, 9.874], [6.489, -7.365, 10.21], [6.488, -4.414, 10.203], [6.489, -1.46, 10.199], [12.971, 1.494, 10.21], [6.49, 1.494, 10.203], [4.533, -7.364, 10.058], [4.534, -4.412, 10.057], [4.534, -1.46, 10.056], [11.015, 1.492, 10.058], [4.533, 1.492, 10.056], [1.964, -7.364, 10.06], [1.964, -4.412, 10.06], [1.964, -1.46, 10.058], [8.446, 1.492, 10.058], [1.964, 1.492, 10.057], [6.49, -8.84, 11.38], [6.49, -5.888, 11.378], [6.49, -2.936, 11.375], [12.971, 0.016, 11.378], [6.49, 0.016, 11.375], [-11.986, -4.701, 28.922], [-8.644, -2.493, 29.295], [-13.557, -9.7, 28.97], [-10.265, -7.307, 29.129], [-13.657, -1.923, 28.944], [-16.871, -11.722, 29.239], [-11.964, -12.395, 28.896], [-14.97, -7.172, 28.695], [-14.242, -4.504, 28.866], [-11.255, -2.108, 28.725], [-16.017, -9.417, 29.319], [-12.588, -7.318, 28.88], [-9.532, -4.816, 29.21], [-6.294, -2.707, 29.375], [-14.389, -12.006, 29.122], [-11.104, -9.806, 28.986], [-13.532, -5.882, 31.078], [-10.372, -3.612, 31.221], [-15.141, -10.685, 31.248], [-11.904, -8.491, 31.137], [-8.684, -6.221, 31.179], [-11.965, -1.088, 31.24], [-13.55, -13.206, 31.279], [-16.77, -8.084, 31.173], [-12.762, -3.435, 31.122], [-9.542, -1.243, 31.227], [-14.302, -8.263, 31.145], [-11.133, -6.035, 31.177], [-7.928, -3.819, 31.276], [-17.606, -10.471, 31.303], [-12.714, -10.881, 31.148], [-9.462, -8.65, 31.153], [-11.931, -4.758, 33.322], [-8.69, -2.544, 33.322], [-13.551, -9.555, 33.322], [-10.31, -7.341, 33.322], [-13.551, -2.175, 33.322], [-16.792, -11.768, 33.322], [-11.931, -12.137, 33.322], [-15.172, -6.972, 33.322], [-14.361, -4.573, 33.322], [-11.12, -2.359, 33.322], [-15.982, -9.37, 33.322], [-12.741, -7.156, 33.322], [-9.5, -4.942, 33.322], [-6.259, -2.728, 33.322], [-14.361, -11.953, 33.322], [-11.12, -9.739, 33.322], [-13.551, -5.865, 35.404], [-10.31, -3.651, 35.404], [-15.172, -10.662, 35.404], [-11.931, -8.448, 35.404], [-8.69, -6.234, 35.404], [-11.931, -1.068, 35.404], [-13.551, -13.244, 35.404], [-16.792, -8.079, 35.404], [-12.741, -3.466, 35.404], [-9.5, -1.252, 35.404], [-14.361, -8.263, 35.404], [-11.12, -6.049, 35.404], [-7.88, -3.835, 35.404], [-17.602, -10.477, 35.404], [-12.741, -10.846, 35.404], [-9.5, -8.632, 35.404]]}, "notes_on_the_results": {"warnings": ["The ceramic's top, from which the height is taken, is at its highest O, and 0.29 Å above the bare face's. Of the atoms in its outer 1 Å, 10 of 12 O have risen by 0.15 to 0.49 Å and 2 of 2 Ti have risen by 0.10 to 0.73 Å. The rest have kept their heights within 0.1 Å.", "The ceramic itself would cleave for less than the work of adhesion, at 1.83 J/m².", "The energies of rutile's (110) slabs swing between odd and even numbers of layers. The work to part is 1.80 J/m² on six layers and 1.99 on seven, and thicker slabs weren't tried under this film."], "why_null": "work_to_part_before_sides_relax_J_per_m2, work_to_part_by_PET_MAD_J_per_m2 and given_back_as_sides_relax_J_per_m2 weren't calculated for the slabs that give the work to part. Values of electron_barrier_with_HSE06_edges_eV and barrier_range_over_the_middle_atoms_eV that aren't known to be sound are left out."}, "run_times": ["search of a film's placings with PET-MAD (154 atoms): 153 s on 16 vCPUs (Intel Xeon).", "r²SCAN+rVV10 relaxation of a slab in our DFT code (154 atoms): 1,717 s on 60 vCPUs (AMD EPYC).", "r²SCAN+rVV10 relaxation of a slab in our DFT code, 5 runs (64 to 90 atoms): 36 to 2,187 s each on 16 vCPUs (AMD EPYC, Intel Xeon).", "r²SCAN+rVV10 relaxation of a joined cell, with spin, in our DFT code, 2 runs (244 to 274 atoms): 1,250 to 1,300 s each on 60 vCPUs (AMD EPYC).", "r²SCAN+rVV10 relaxation of a bare slab in our DFT code, 4 runs (180 to 210 atoms): 52 to 400 s each on 32 vCPUs (AMD EPYC).", "r²SCAN+rVV10 relaxation of a bare film, with spin, in our DFT code, 4 runs (64 atoms): 168 to 1,160 s each on 16 vCPUs (AMD EPYC, Intel Xeon)."]}